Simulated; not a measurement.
{"material": "amorphous Fe₇₃Si₁₄Zr₁₃", "nominal_atomic_percent": {"Fe": 73.0, "Si": 14.0, "Zr": 13.0}, "how_its_cells_were_made": "The learned potential PET-OMat-S 1.0 cooled 4 melts of about 100 atoms (starting temperature 1800 to 2100 K) at 20 to 23 K/ps, with its pressure corrected to DFT's, to 45% of their starting temperature, and then to 300 K in a few ps. VASP, in r²SCAN at one k-point, with collinear spin from a ferromagnetic start, then relaxed each glass's atoms and volume at 0 K. So fast a quench leaves more disorder than a real glass has, and the composition may really crystallise or unmix.", "cell": "Number 1 of 4. One cell's values scatter about the glass's.", "atoms_in_the_cell": {"Fe": 73, "Si": 14, "Zr": 13}, "structure": {"method": "A learned potential's quench, relaxed in r²SCAN by VASP.", "cubic_cell_side_angstrom": 10.988, "positions_angstrom": {"Fe": [[4.93, 8.45, 9.19], [2.77, 10.86, 0.53], [5.54, 8.53, 2.24], [9.52, 3.72, 0.76], [10.0, 10.56, 2.45], [10.87, 3.19, 9.59], [0.99, 8.79, 3.85], [10.2, 9.79, 5.23], [9.01, 6.94, 9.49], [9.22, 0.02, 10.98], [6.78, 7.72, 0.28], [7.55, 7.34, 2.68], [0.84, 7.37, 8.94], [5.42, 4.21, 3.83], [10.14, 7.64, 2.66], [2.11, 1.79, 9.85], [8.27, 1.63, 1.69], [4.28, 0.66, 4.95], [2.2, 3.97, 6.33], [5.88, 5.31, 6.3], [9.33, 2.8, 7.41], [7.08, 3.6, 0.13], [7.16, 5.63, 4.35], [0.2, 0.92, 4.03], [0.1, 3.03, 5.43], [9.1, 5.43, 2.92], [8.93, 8.75, 0.96], [0.68, 7.85, 6.19], [1.88, 4.51, 8.95], [2.91, 7.7, 5.18], [4.63, 2.99, 5.86], [7.75, 9.79, 5.83], [4.92, 0.36, 2.11], [1.13, 10.15, 9.88], [1.42, 3.8, 0.4], [10.85, 0.83, 6.46], [3.01, 2.22, 1.32], [3.69, 2.07, 7.99], [4.12, 4.62, 7.71], [8.67, 6.07, 0.66], [4.12, 9.31, 4.06], [2.02, 0.33, 7.7], [7.09, 3.31, 5.65], [6.83, 0.99, 10.81], [5.83, 0.08, 8.82], [4.53, 1.36, 10.56], [9.84, 9.19, 9.61], [6.2, 5.52, 1.65], [5.07, 9.81, 0.15], [5.47, 2.84, 1.69], [7.38, 9.64, 10.1], [10.76, 0.89, 8.99], [3.21, 8.71, 1.89], [10.15, 3.21, 3.09], [0.26, 9.79, 7.62], [4.87, 6.74, 3.76], [10.93, 7.54, 0.25], [2.22, 1.71, 5.6], [4.52, 7.13, 6.97], [3.46, 6.52, 9.11], [0.79, 9.47, 1.33], [0.14, 5.28, 1.73], [1.91, 10.14, 5.64], [1.47, 2.97, 3.29], [8.72, 4.48, 9.46], [2.57, 8.65, 7.84], [8.02, 5.13, 7.2], [9.16, 4.33, 5.14], [7.2, 10.34, 1.71], [2.07, 6.16, 0.06], [2.72, 8.49, 10.49], [6.28, 10.44, 4.1], [6.13, 1.82, 3.83]], "Si": [[10.82, 5.41, 10.27], [3.79, 2.49, 3.54], [8.77, 2.13, 9.92], [1.44, 7.18, 2.18], [7.63, 3.56, 2.98], [1.02, 2.55, 7.68], [2.22, 6.24, 7.08], [8.42, 9.38, 3.57], [3.7, 5.29, 5.19], [6.29, 8.03, 5.01], [4.47, 6.97, 0.4], [6.38, 0.99, 6.21], [3.53, 10.53, 9.26], [9.79, 8.04, 7.54]], "Zr": [[4.09, 4.04, 10.49], [0.27, 1.43, 0.96], [6.48, 2.84, 8.37], [9.07, 7.19, 5.14], [2.33, 0.17, 3.09], [0.79, 5.59, 4.45], [8.72, 1.28, 4.63], [4.72, 9.83, 6.68], [3.25, 5.05, 2.34], [7.13, 8.04, 7.7], [8.47, 0.08, 7.93], [10.67, 5.23, 7.42], [6.29, 5.82, 9.44]]}}, "density": {"method": "The volume that VASP's r²SCAN gave after the learned potential's quench.", "known_error": "Against 31 measured amorphous metals it was 3% high on average, and its root-mean-square error in a change was 9%.", "g_per_cm3": 7.08}}